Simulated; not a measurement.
{"formula": "Cs2BeF4", "space_group": "Pnma", "property": "electronic permittivity and Born charges", "method": {"name": "HSE06 perturbation theory, with the ions held, on the structure from r²SCAN", "program": "dft", "known_error": "In our tests of HSE06 on 19 crystals without moments, the electronic permittivity was typically 2% from the measured one, and at worst 35% too low."}, "notes": ["The indices and the reflectance, at normal incidence, hold well below the gap and above the vibrations, and the polarisability is by Clausius and Mossotti's relation. A single permittivity is a mean over directions, and the single index and the reflectance follow from the mean electronic permittivity. The principal indices are listed lowest first, and the birefringence is their spread.", "Tensors have x along a and y in the plane of a and b, and a Born tensor is that of the atom at its site's listed position, with a row for each direction of the field. An element's sites are numbered in the structure's order.", "The structure's stability wasn't tested in HSE06.", "The remaining notes are on the crystal's structure and ground state.", "The gap of a halide in r²SCAN is typically 25 to 35% too narrow, by our tests."], "caution": "The crystal's structure or ground state is in some doubt; see the notes after the results.", "values": {"electronic_permittivity": 2.14, "refractive_index": 1.46, "principal_refractive_indices": [1.461, 1.461, 1.462], "birefringence": 0.001, "reflectance_below_the_gap": 0.035, "electronic_polarisability_Å3_per_formula_unit": 8.76, "electronic_permittivity_tensor": [[2.14, 0, 0], [0, 2.13, 0], [0, 0, 2.13]], "born_charges_e": [{"site": "Cs1", "mean": 1.34, "tensor": [[1.38, 0, 0], [0, 1.31, 0], [0, 0, 1.33]]}, {"site": "Cs2", "mean": 1.33, "tensor": [[1.33, 0, 0.03], [0, 1.35, 0], [0.03, 0, 1.32]]}, {"site": "Be", "mean": 1.8, "tensor": [[1.79, 0, 0.02], [0, 1.81, 0], [0.02, 0, 1.81]]}, {"site": "F1", "mean": -1.12, "tensor": [[-1.01, 0, -0.07], [0, -1.02, 0], [-0.08, 0, -1.34]]}, {"site": "F2", "mean": -1.1, "tensor": [[-1.35, 0, 0.03], [0, -0.94, 0], [0.02, 0, -1.01]]}, {"site": "F3", "mean": -1.12, "tensor": [[-1.07, -0.09, 0.05], [-0.09, -1.25, 0.17], [0.05, 0.17, -1.05]]}]}, "structure": {"cell": {"a": 8.155, "b": 6.129, "c": 10.698}, "sites": [["Cs", "4c", 0.0149, 0.25, 0.1878], ["Cs", "4c", 0.3369, 0.25, 0.905], ["Be", "4c", 0.256, 0.25, 0.5838], ["F", "4c", 0.1947, 0.25, 0.4454], ["F", "4c", 0.4458, 0.25, 0.5918], ["F", "8d", 0.1872, 0.0425, 0.6494]], "relaxed_in": "r²SCAN", "starting_structure": "a calculated one from the Materials Project"}, "ground_state": {"method": "r²SCAN", "program": "dft", "energy_above_hull_meV_per_atom": 0, "magnetic_order": "none"}, "notes_on_the_results": {"notes": ["The remaining notes are on the crystal's structure and ground state.", "Learned potentials relaxed some other structures of this formula and put them higher, and DFT didn't calculate them, so one may still be lower."]}, "run_times": {"this_property": ["HSE06 single point (28 atoms, 8 k-points): 25 s on 16 vCPUs (AMD EPYC).", "HSE06 DFPT permittivity and Born charges with their ground state (28 atoms, 8 k-points, further k-points of its own for the field's response): 64 s on 32 vCPUs (AMD EPYC).", "Together these used 41 vCPU-minutes."]}}